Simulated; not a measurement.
{"formula": "TaPd12Zn3", "space_group": "P4/mmm", "property": "Bader charges", "method": {"name": "r²SCAN, with Bader's analysis of the density", "program": "our DFT code", "known_error": "In our tests on over 100 crystals, our DFT code's and VASP's mean charges of an element differed by 0.01 e in the median, and by about 0.3 e at most, in perchlorates, where our DFT code's match a calculation with all the electrons."}, "notes": ["Sites are numbered by element in the order of the structure's list, and are given only where an element's atoms differ by 0.05 e or more.", "A Bader charge is not an oxidation state: in a salt it's usually smaller, and in an alloy it also counts how the atoms share the space.", "Our own script averages the atoms' charges, and gives any maximum of the density on a bond between two like atoms of a non-metal or metalloid to those atoms.", "Electrons between the atoms, as in an electride, count as an atom's unless the density has a maximum there.", "The values leave out spin–orbit coupling."], "structure": {"cell": {"a": 3.895, "c": 15.528}, "sites": [["Ta", "1a", 0, 0, 0], ["Pd", "1c", 0.5, 0.5, 0], ["Pd", "1d", 0.5, 0.5, 0.5], ["Pd", "2h", 0.5, 0.5, 0.2498], ["Pd", "4i", 0, 0.5, 0.124], ["Pd", "4i", 0, 0.5, 0.3762], ["Zn", "1b", 0, 0, 0.5], ["Zn", "2g", 0, 0, 0.2554]], "relaxed_in": "r²SCAN", "starting_structure": "a calculated one from the Alexandria database"}, "values": {"mean_charges_e": {"Ta": 1.67, "Pd": -0.28, "Zn": 0.55}, "charges_of_unlike_sites_e": {"Pd1": -0.47, "Pd2": -0.18, "Pd3": -0.22, "Pd4": -0.36, "Pd5": -0.2}, "mean_basin_volumes_Å3": {"Ta": 12.5, "Pd": 15.7, "Zn": 11.4}}, "ground_state": {"method": "r²SCAN", "program": "our DFT code", "energy_above_hull_meV_per_atom": 49, "magnetic_order": "none"}, "run_times": {"this_property": ["Our DFT code, r²SCAN single point with Bader charges (16 atoms, 864 k-points): 31 s on 16 vCPUs (Intel Xeon)."]}}